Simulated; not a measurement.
{"formula": "KCdGeAs2", "space_group": "P-1", "property": "orbital make-up of the electronic states", "method": {"name": "r²SCAN+rVV10, with Löwdin's projections of the states", "program": "our DFT code", "known_error": "In our tests on 61 crystals, our DFT code and VASP agreed within 0.05 eV on a centre and 1 point on a share nine times in ten, but another choice of orbitals often changes a share by 10 to 60% of itself, and typically moves a centre by 0.1 eV, or by 0.3 for an early metal's d and 0.7 for a metal's p."}, "notes": ["Our DFT code projects the states on free atoms' orbitals, made orthogonal by Löwdin's method, and our own script averages over energy, so counts and shares are approximate.", "A shell's centre is the mean energy of the middle 80% of its filled states, over all its element's atoms, and its marks are the means around their 10% and 90% points. Its count includes its share of the bonds, so a formally empty shell has one too.", "In our tests against measurement (in arXiv:1505.05245 and arXiv:2007.11150), r²SCAN put the d states of Zn and Cd 1.6 to 3.2 eV too high.", "Energies are from the valence-band top, and states are counted down to −17 eV. A shell may have gaps between its marks, so its centre is a mean and needn't be a level. Weight in a distant band can pull a mark far out, and the centre too.", "The shares of the highest filled and the lowest empty state are means over any states that are degenerate with them. Those within 0.3 eV can differ, since a flatter band nearby can outweigh that state.", "The rest of the states lies in shells that aren't named, such as most elements' outer s, or in no orbital, as between the atoms. At the lowest empty state it is so large that the named shells are a poor description. Most metals' empty p shells aren't projected on, so their neighbours' counts and shares take in part of that weight."], "caution": "The crystal's structure or ground state is in some doubt; see the notes after the results.", "structure": {"cell": {"a": 7.96, "b": 8.376, "c": 8.704, "alpha": 71.16, "beta": 75.23, "gamma": 73.76}, "sites": [["K", "2i", 0.0442, 0.2299, 0.1777], ["K", "2i", 0.0601, 0.1942, 0.6899], ["Cd", "2i", 0.4749, 0.8286, 0.6664], ["Cd", "2i", 0.4934, 0.8987, 0.1855], ["Ge", "2i", 0.3397, 0.5515, 0.5268], ["Ge", "2i", 0.4537, 0.5857, 0.0995], ["As", "2i", 0.2494, 0.4444, 0.3333], ["As", "2i", 0.2577, 0.8704, 0.465], ["As", "2i", 0.2704, 0.4088, 0.8206], ["As", "2i", 0.291, 0.8725, 0.9666]], "relaxed_in": "r²SCAN+rVV10", "starting_structure": "a measured one from the Crystallography Open Database"}, "values": {"filled_shells": {"K 3p": {"electrons_per_atom": 6.0, "centre_eV": -14.4, "lower_mark_eV": -14.5, "upper_mark_eV": -14.3}, "Cd 4d": {"electrons_per_atom": 10.0, "centre_eV": -8.62, "lower_mark_eV": -9.1, "upper_mark_eV": -8.2}, "Ge 4s": {"electrons_per_atom": 1.3, "centre_eV": -8.93, "lower_mark_eV": -12.6, "upper_mark_eV": -4.8}, "Ge 4p": {"electrons_per_atom": 2.5, "centre_eV": null, "lower_mark_eV": null, "upper_mark_eV": -1.4}, "As 4s": {"electrons_per_atom": 1.7, "centre_eV": -10.19, "lower_mark_eV": -12.1, "upper_mark_eV": -5.2}, "As 4p": {"electrons_per_atom": 4.1, "centre_eV": -2.15, "lower_mark_eV": -5.6, "upper_mark_eV": -0.6}}, "shares_within_0.3_eV_of_the_valence_band_top_percent": {"As 4p": 86, "Ge 4p": 5, "Cd 4d": 2, "Ge 4s": 2, "the rest": 5}, "shares_within_0.3_eV_of_the_conduction_band_bottom_percent": {"As 4p": 32, "Ge 4p": 12, "As 4s": 12, "Ge 4s": 8, "Cd 4d": 1, "the rest": 35}, "shares_of_the_highest_filled_state_percent": {"As 4p": 89, "Ge 4p": 2, "Cd 4d": 2, "Ge 4s": 2, "the rest": 4}, "shares_of_the_lowest_empty_state_percent": {"As 4p": 21, "As 4s": 19, "Ge 4p": 13, "Ge 4s": 4, "Cd 4d": 1, "the rest": 43}}, "ground_state": {"method": "r²SCAN+rVV10", "program": "our DFT code", "energy_above_hull_meV_per_atom": 0, "magnetic_order": "none"}, "notes_on_the_results": {"notes": ["Part of Ge 4p lies far down, among the s bands, which pull its lower mark down to −11.0 eV, and can pull its centre too, which comes out at −4.37 eV, so neither is given as a value.", "The highest energy at which K 3p holds most of the states is −14.26 eV, and the next band begins 1.25 eV above that.", "The remaining notes are on the crystal's structure and ground state.", "At its size, the gap in r²SCAN+rVV10 is typically 20 to 40% too narrow, by our tests, and can be under half the real one."]}, "run_times": {"this_property": ["Our DFT code, r²SCAN+rVV10 single point with density of states (20 atoms, 48 k-points, 392-point k-mesh for the density of states): 2.0 min on 16 vCPUs (AMD EPYC)."]}}